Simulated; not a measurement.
{"formula": "KTlSn2F6", "space_group": "C2/c", "property": "orbital make-up of the electronic states", "method": {"name": "r²SCAN, with Löwdin's projections of the states", "program": "our DFT code", "known_error": "In our tests on 61 crystals, our DFT code and VASP agreed within 0.05 eV on a centre and 1 point on a share nine times in ten, but another choice of orbitals often changes a share by 10 to 60% of itself, and typically moves a centre by 0.1 eV, or by 0.3 for an early metal's d and 0.7 for a metal's p."}, "notes": ["Our DFT code projects the states on free atoms' orbitals, made orthogonal by Löwdin's method, and our own script averages over energy, so counts and shares are approximate.", "A shell's centre is the mean energy of the middle 80% of its filled states, over all its element's atoms, and its marks are the means around their 10% and 90% points. Its count includes its share of the bonds, so a formally empty shell has one too.", "What a shell has below the lowest energy that is counted, as in the 2s bands of N, O and F, is left out, so its count can be short.", "Energies are from the valence-band top, and states are counted down to −12 eV, or −17 for K 3p, Tl 6s and Sn 5s. A shell may have gaps between its marks, so its centre is a mean and needn't be a level. Weight in a distant band can pull a mark far out, and the centre too.", "The shares of the highest filled and the lowest empty state are means over any states that are degenerate with them. Those within 0.3 eV can differ, since a flatter band nearby can outweigh that state.", "The rest of the states lies in shells that aren't named, such as most elements' outer s, or in no orbital, as between the atoms. Most metals' empty p shells aren't projected on, so their neighbours' counts and shares take in part of that weight.", "These states are calculated without spin–orbit coupling, which would split Sn 5p and Tl 6p.", "The remaining notes are on the crystal's structure and ground state.", "Without spin–orbit coupling, the gap in r²SCAN of a halide of Tl or Pb is typically about 10% too narrow.", "With spin–orbit coupling a gap in r²SCAN is usually too narrow, so it needn't be nearer the real one than the gap without."], "structure": {"cell": {"a": 10.002, "b": 12.7, "c": 6.37, "beta": 91.12}, "sites": [["K", "4e", 0, 0.1135, 0.25], ["Tl", "4e", 0, 0.6742, 0.25], ["Sn", "8f", 0.2026, 0.4031, 0.299], ["F", "8f", 0.136, 0.284, 0.1105], ["F", "8f", 0.1428, 0.1852, 0.5855], ["F", "8f", 0.1663, 0.0415, 0.918]], "relaxed_in": "r²SCAN", "starting_structure": "a calculated one from the Alexandria database"}, "values": {"filled_shells": {"K 3p": {"electrons_per_atom": 6.0, "centre_eV": -11.44, "lower_mark_eV": -11.5, "upper_mark_eV": -11.4}, "Tl 6s": {"electrons_per_atom": 1.8, "centre_eV": -3.05, "lower_mark_eV": -5.5, "upper_mark_eV": -0.4}, "Tl 6p": {"electrons_per_atom": 0.6, "centre_eV": -2.77, "lower_mark_eV": -5.5, "upper_mark_eV": -0.6}, "Sn 5s": {"electrons_per_atom": 1.5, "centre_eV": -3.49, "lower_mark_eV": -6.9, "upper_mark_eV": -0.2}, "Sn 5p": {"electrons_per_atom": 1.0, "centre_eV": -3.11, "lower_mark_eV": -4.9, "upper_mark_eV": -0.4}, "F 2p": {"electrons_per_atom": 5.6, "centre_eV": -3.67, "lower_mark_eV": -5.4, "upper_mark_eV": -2.5}}, "shares_within_0.3_eV_of_the_valence_band_top_percent": {"Sn 5s": 41, "F 2p": 29, "Sn 5p": 14, "Tl 6s": 12, "Tl 6p": 2, "the rest": 2}, "shares_within_0.3_eV_of_the_conduction_band_bottom_percent": {"Sn 5p": 40, "Tl 6p": 34, "F 2p": 10, "Sn 5s": 5, "the rest": 10}, "shares_of_the_highest_filled_state_percent": {"Sn 5s": 47, "F 2p": 29, "Sn 5p": 16, "Tl 6s": 6, "Tl 6p": 2, "the rest": 1}, "shares_of_the_lowest_empty_state_percent": {"Sn 5p": 38, "Tl 6p": 34, "F 2p": 10, "Sn 5s": 9, "the rest": 9}}, "ground_state": {"method": "r²SCAN", "program": "our DFT code", "energy_above_hull_meV_per_atom": 42, "magnetic_order": "none"}, "notes_on_the_results": {"notes": ["The highest energy at which K 3p holds most of the states is −11.38 eV, and the next band begins 1.50 eV above that."]}, "run_times": {"this_property": ["Our DFT code, r²SCAN single point with density of states (20 atoms, 4×4×4 k-mesh, 441-point k-mesh for the density of states): 74 s on 16 vCPUs (Intel Xeon)."]}}